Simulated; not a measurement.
{"formula": "Mg2PtAu6", "space_group": "C2/m", "property": "band gap", "method": {"name": "HSE06, without phonons or spin–orbit coupling", "program": "dft", "known_error": "In our tests HSE06 closed several narrow gaps, of up to 0.3 eV, and an optical one of 0.75 eV. A zero can also be false where the real crystal has a lower symmetry."}, "values": {"band_gap_eV": 0.0, "band_gap_with_spin_orbit_eV": null}, "structure": {"cell": {"a": 12.421, "b": 3.944, "c": 6.58, "beta": 108.12}, "sites": [["Mg", "4i", 0.4437, 0, 0.6867], ["Pt", "2a", 0, 0, 0], ["Au", "4i", 0.1036, 0, 0.6624], ["Au", "4i", 0.2197, 0, 0.3374], ["Au", "4i", 0.3341, 0, 0.9983]], "relaxed_in": "r²SCAN", "starting_structure": "a calculated one from the Alexandria database"}, "ground_state": {"method": "r²SCAN", "program": "dft", "energy_above_hull_meV_per_atom": 35, "band_gap_eV": 0.0, "band_gap_with_spin_orbit_eV": 0.0, "magnetic_order": "none"}, "notes_on_the_results": {"notes": ["HSE06 with spin–orbit coupling wasn't run, since so plain a metal would have no gap with it either."]}, "run_times": {"this_property": ["HSE06 single point with band energies (9 atoms, 108 k-points, bands at 10 k-points): 34 s on 16 vCPUs (Intel Xeon)."]}}